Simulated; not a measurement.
{"title": "On GaF₃(01-12) with one added GaF₃ unit, one Ga atom takes 3 OCH₃ in exchange for the surface's halide", "sort": "ligand exchange", "process": "A model of a step in thermal atomic layer etching. Materials and reagents are varied systematically, so this pair needn't be a known or workable etch.", "surface": "GaF₃(01-12) with one added GaF₃ unit. The reacting atom is the added Ga. It starts with 6 F as neighbours, of which 1 F is terminal.", "notation": "Each energy is that of its equation's right side less the left, so it's negative where energy is released. What isn't in square brackets is a gas.", "series": [{"series": "On fluorides and fluorinated surfaces, a metal atom takes 3 OCH₃ in exchange for the surface's halide", "what_changes": "the surface", "here": "GaF₃(01-12) with one added GaF₃ unit"}, {"series": "On surfaces of GaF₃, a metal atom takes 3 OCH₃ in exchange for the surface's halide", "what_changes": "the face or the site", "here": "GaF₃(01-12) with one added GaF₃ unit"}, {"series": "On GaF₃(01-12) with one added GaF₃ unit, one Ga atom takes 3 of an anionic ligand in exchange for the surface's halide", "what_changes": "the ligand", "here": "OCH₃"}, {"series": "On GaF₃(01-12) with one added GaF₃ unit, one Ga atom takes one OCH₃ after another", "what_changes": "their number", "here": 3}, {"series": "On fluorides and fluorinated surfaces, a metal atom takes as many OCH₃ as its valence", "what_changes": "the surface", "here": "GaF₃(01-12) with one added GaF₃ unit"}], "method": {"slab": "The slab was cut from the crystal, at r²SCAN+rVV10's lattice, as a stoichiometric and nonpolar one whose ending the learned potential PET-MAD chose. Both its sides were relaxed in r²SCAN+rVV10 before its lowest atoms were held. One formula unit was then put on top, in the lowest place that the potential found, as a model of a rough surface. For this record DFT relaxed all but the 56 held atoms of the slab's 196 (Ga₄₉F₁₄₇), in a periodic cell of 14.21 by 14.21 Å at 86° (2.01 nm²) that is 32.5 Å high.", "dft": "Plane-wave PAW DFT in our DFT code, with a cutoff of 570 eV (around which the plane waves fade out), the Γ point alone, Gaussian smearing of 0.02 eV and a dipole correction. Each gas is one molecule in a box, at the same cutoff. Structures were converged on r²SCAN+rVV10's own forces, to 0.03 eV/Å unless a doubt says otherwise, by our optimiser, in which a learned potential only chooses the next point. Each energy is then a single point with a search for lower electronic states, magnetic ones included. The values in HSE06-D3(BJ), rev-vdW-DF2, RPBE and ωB97M-V are such single points on r²SCAN+rVV10's structures, and not those methods' own minima or saddles. RPBE has no dispersion term, so can put a state that dispersion binds, as it does a large adsorbed molecule, far too high.", "search": "Each changed surface was searched with the potential PET-MAD-S 1.6, learned from r²SCAN without spin, with D3(BJ) added, in 432 to 480 relaxations from random starts, short hot dynamics, ligands placed anew and hops of anions. Only forms in which every ligand is whole and bonded to the reacting atom, and no other metal atom has moved by over 1.6 Å, were counted. Those counts include a deeper search, from new starts and with more moves of anions, for the surface with 2 OCH₃ on its Ga atom and 2 F fewer, the surface with 3 OCH₃ on its Ga atom and 3 F fewer and the surface without its Ga atom and 3 F. The vacancy was also searched without the limit on moves, which gained 0.1 eV at most. Molecules' shapes and spins were searched with the learned potential OrbMol-v2. DFT relaxed the lowest one or few of each, and its own lowest is given. A lower form may exist.", "crystal": "The bulk crystal is GaF₃ in the space group R-3c, relaxed in r²SCAN+rVV10, with a 5×5×5 mesh of k-points."}, "known_errors": ["This sort missed our check against the temperatures at which chlorosilanes and TiCl₄ begin to etch fluoride powders, which tests only an order. Over 17 cases, the energy of an atom's whole removal from one flat face in r²SCAN+rVV10 put 28 of 38 like pairs (74%) in the measured order, where the mark was 75% and chance gives 50%. Those cases rest on seven slabs, and no other ligand or sort of surface was tested.", "A search with twice the effort and another seed led DFT to a form of one of the changed surfaces over 0.1 eV lower in 11 of 46 repeated cases (by up to 1.33 eV). Those repeats were made without any deeper search. On halides, slabs with 1.5 to 2.1 times the atoms changed 12 cases' energies by 0.076 eV on average (2.1% of their mean size), and by at most 0.22. VASP, on the same structures and where it found the same total moments, changed 26 cases' energies by 0.035 eV on average (1.3% of their mean size), and by at most 0.18. A finer k-mesh changed 24 cases' energies by 0.007 eV on average (0.2% of their mean size), and by at most 0.08.", "With two or more ligands on the atom, one search alone can miss a far lower form. ", "Molecules and crystals passed our check of the changes between like cases, against measured or tabulated enthalpies, which include the vibrations that these energies lack. r²SCAN+rVV10's mean errors, with their shares of the enthalpies' mean size, were 0.17 eV (5%) for 19 sublimations of halides, 0.10 eV (9%) for 13 gaseous dimers and adducts, 0.31 eV (33%) for 9 gas reactions that each exchange two to four F for Cl (half of it from InF₃ alone) and 0.33 eV (35%) for 4 reactions that form gaseous acetylacetonates. In the first two groups its values mostly lie above the enthalpies. On r²SCAN+rVV10's structures the four shares were 4, 8, 50 and 52% in HSE06-D3(BJ); 11, 10, 39 and 46% in rev-vdW-DF2; 43, 42, 41 and 53% in RPBE; 4, 5, 35 and 24% in ωB97M-V.", "Energies are electronic ones, extrapolated to no smearing, with no zero-point, thermal or entropy terms and no spin–orbit coupling. They hold for this slab and coverage, and the slab's size wasn't varied for this case.", "These are differences between minima. No barrier was calculated, nor any decomposition of the ligands, and each gas is the one written molecule, though some would condense or form larger ones."], "values": [{"quantity": "energy to take up the last ligand from its acid", "definition": "[the surface with 2 OCH₃ on its Ga atom and 2 F fewer] + CH₃OH → [the surface with 3 OCH₃ on its Ga atom and 3 F fewer] + HF", "eV": {"r²SCAN+rVV10": -0.11, "HSE06-D3(BJ)": -0.13, "rev-vdW-DF2": -0.15, "RPBE": 0.21, "ωB97M-V": -0.15}, "agreement": "The 4 methods with dispersion agree on the sign, and span 0.04 eV, or 36% of r²SCAN+rVV10's value. RPBE, without dispersion, has the opposite sign to r²SCAN+rVV10."}, {"quantity": "energy for the atom to leave with its ligands", "definition": "[the surface with 3 OCH₃ on its Ga atom and 3 F fewer] → [the surface without its Ga atom and 3 F] + Ga(OCH₃)₃", "eV": {"r²SCAN+rVV10": 4.5, "HSE06-D3(BJ)": 4.03, "rev-vdW-DF2": 3.68, "RPBE": 1.66, "ωB97M-V": 4.43}, "agreement": "The 4 methods with dispersion agree on the sign, and span 0.82 eV, or 18% of r²SCAN+rVV10's value. RPBE, without dispersion, has the same sign as r²SCAN+rVV10."}, {"quantity": "energy for the atom to leave as its plain halide", "definition": "[the starting surface] → [the surface without its Ga atom and 3 F] + GaF₃", "eV": {"r²SCAN+rVV10": 3.0, "HSE06-D3(BJ)": 2.49, "rev-vdW-DF2": 2.16, "RPBE": 0.95, "ωB97M-V": 2.8}, "agreement": "The 4 methods with dispersion agree on the sign, and span 0.84 eV, or 28% of r²SCAN+rVV10's value. RPBE, without dispersion, has the same sign as r²SCAN+rVV10."}, {"quantity": "energy of the whole removal from this site", "definition": "[the starting surface] + 3 CH₃OH → [the surface without its Ga atom and 3 F] + Ga(OCH₃)₃ + 3 HF", "eV": {"r²SCAN+rVV10": 3.81, "HSE06-D3(BJ)": 3.26, "rev-vdW-DF2": 2.89, "RPBE": 1.93, "ωB97M-V": 3.59}, "agreement": "The 4 methods with dispersion agree on the sign, and span 0.92 eV, or 24% of r²SCAN+rVV10's value. RPBE, without dispersion, has the same sign as r²SCAN+rVV10."}, {"quantity": "energy of the whole removal from the bulk crystal", "definition": "[one Ga atom's share of the bulk crystal] + 3 CH₃OH → Ga(OCH₃)₃ + 3 HF", "eV": {"r²SCAN+rVV10": 3.74, "HSE06-D3(BJ)": 3.31, "rev-vdW-DF2": 2.95, "RPBE": 2.12, "ωB97M-V": 3.55}, "agreement": "The 4 methods with dispersion agree on the sign, and span 0.79 eV, or 21% of r²SCAN+rVV10's value. RPBE, without dispersion, has the same sign as r²SCAN+rVV10."}, {"quantity": "dimerisation energy of the product", "definition": "2 Ga(OCH₃)₃ → (Ga(OCH₃)₃)₂", "eV": {"r²SCAN+rVV10": -2.2, "HSE06-D3(BJ)": -2.07, "rev-vdW-DF2": -1.85, "RPBE": -1.21, "ωB97M-V": -2.17}, "agreement": "The 4 methods with dispersion agree on the sign, and span 0.35 eV, or 16% of r²SCAN+rVV10's value. RPBE, without dispersion, has the same sign as r²SCAN+rVV10."}, {"quantity": "energy to take up the last ligand from another reagent", "definition": "[the surface with 2 OCH₃ on its Ga atom and 2 F fewer] + Si(CH₃)₃(OCH₃) → [the surface with 3 OCH₃ on its Ga atom and 3 F fewer] + SiF(CH₃)₃", "eV": {"r²SCAN+rVV10": -0.65, "HSE06-D3(BJ)": -0.64, "rev-vdW-DF2": -0.66, "RPBE": -0.4, "ωB97M-V": -0.67}, "agreement": "The 4 methods with dispersion agree on the sign, and span 0.03 eV, or 5% of r²SCAN+rVV10's value. RPBE, without dispersion, has the same sign as r²SCAN+rVV10."}, {"quantity": "energy of the whole removal from this site by that reagent", "definition": "[the starting surface] + 3 Si(CH₃)₃(OCH₃) → [the surface without its Ga atom and 3 F] + Ga(OCH₃)₃ + 3 SiF(CH₃)₃", "eV": {"r²SCAN+rVV10": 2.17, "HSE06-D3(BJ)": 1.74, "rev-vdW-DF2": 1.38, "RPBE": 0.08, "ωB97M-V": 2.05}, "agreement": "The 4 methods with dispersion agree on the sign, and span 0.79 eV, or 36% of r²SCAN+rVV10's value. RPBE, without dispersion, has the same sign as r²SCAN+rVV10."}], "states": {"about": "All of these are r²SCAN+rVV10's, unless a key names another method. An atom's number is its place in the cell, and a bonded neighbour is any atom within about 1.3 times the sum of the covalent radii. A slab's gap and edges are those of the whole thin slab at its k-points, surface states and underside included, so they aren't the material's own. Where a molecule has no bound empty level, its LUMO is a state of its box. The dipole is the whole cell's, and is positive where its positive end is on top. Numbers differ from state to state. Positions are those of the reacting atom, its ligands and their bonded neighbours, or of the atoms around a vacancy, with the vacuum along +z.", "each": [{"state": "the starting surface", "formula": "Ga₄₉F₁₄₇", "bonded_neighbours_Å": {"Ga193": "F195 1.72, F194 1.91, F196 1.93, F177 1.97, F184 1.98, F172 2.29"}, "bonds_that_tie_it_to_the_surface_Å": {"Ga193": [1.91, 1.93, 1.97, 1.98, 2.29]}, "bader_charges_e": {"Ga193": 2.18}, "gap_eV": {"r²SCAN+rVV10": 4.47, "HSE06-D3(BJ)": 6.02}, "band_edges_from_the_vacuum_eV": {"r²SCAN+rVV10": {"highest_filled": -10.18, "lowest_empty": -5.71}, "HSE06-D3(BJ)": {"highest_filled": -11.37, "lowest_empty": -5.35}}, "dipole_e_Å": 0.08, "positions_Å": "F172 0.56 9.53 14.96; F177 -1.67 8.30 16.71; F184 1.10 10.98 16.79; Ga193 -0.15 9.48 17.13; F194 -1.40 10.79 16.54; F195 -0.20 9.50 18.85; F196 1.08 8.05 16.71"}, {"state": "the surface with 2 OCH₃ on its Ga atom and 2 F fewer", "formula": "Ga₄₉C₂H₆O₂F₁₄₅", "other_starts_relaxed_by_dft_lie_higher_by_eV": [0.0, 0.14, 0.48], "bonded_neighbours_Å": {"Ga192": "F194 1.74, F193 1.96, F177 2.03, F172 2.25, O195 1.93, O200 1.96"}, "bonds_that_tie_it_to_the_surface_Å": {"Ga192": [1.96, 2.03, 2.25]}, "ligands'_bonds_to_metal_atoms_Å": ["OCH₃: O195–Ga44 1.89, O195–Ga192 1.93", "OCH₃: O200–Ga48 1.86, O200–Ga192 1.96"], "rise_from_its_starting_place_Å": -0.01, "bader_charges_e": {"Ga192": 2.12, "O195": -1.22, "O200": -1.21, "sum over the ligands": -1.17}, "gap_eV": {"r²SCAN+rVV10": 3.42, "HSE06-D3(BJ)": 4.71}, "dipole_e_Å": 0.72}, {"state": "the surface with 3 OCH₃ on its Ga atom and 3 F fewer", "formula": "Ga₄₉C₃H₉O₃F₁₄₄", "other_starts_relaxed_by_dft_lie_higher_by_eV": [0.03, 0.12, 0.19], "bonded_neighbours_Å": {"Ga191": "F193 1.76, F192 2.00, F171 2.27, O194 1.94, O199 1.98, O204 2.00"}, "bonds_that_tie_it_to_the_surface_Å": {"Ga191": [2.0, 2.27]}, "ligands'_bonds_to_metal_atoms_Å": ["OCH₃: O194–Ga44 1.89, O194–Ga191 1.94", "OCH₃: O199–Ga48 1.86, O199–Ga191 1.98", "OCH₃: O204–Ga15 1.87, O204–Ga191 2.00"], "rise_from_its_starting_place_Å": -0.02, "bader_charges_e": {"Ga191": 2.1, "O194": -1.22, "O199": -1.21, "O204": -1.2, "sum over the ligands": -1.78}, "gap_eV": {"r²SCAN+rVV10": 3.31, "HSE06-D3(BJ)": 4.6}, "band_edges_from_the_vacuum_eV": {"r²SCAN+rVV10": {"highest_filled": -8.23, "lowest_empty": -4.91}, "HSE06-D3(BJ)": {"highest_filled": -9.14, "lowest_empty": -4.54}}, "dipole_e_Å": 0.94, "positions_Å": "Ga15 -2.22 7.73 15.09; Ga44 1.25 7.69 14.89; Ga48 1.39 11.26 15.01; F171 0.55 9.52 14.95; Ga191 -0.14 9.46 17.11; F192 -1.47 10.84 16.55; F193 -0.22 9.55 18.86; O194 1.17 8.09 16.74; C195 1.68 7.29 17.84; H196 2.60 6.80 17.52; H197 1.90 7.96 18.66; H198 0.94 6.55 18.12; O199 1.08 11.00 16.82; C200 1.09 12.09 17.76; H201 0.92 11.68 18.75; H202 0.30 12.81 17.53; H203 2.07 12.57 17.73; O204 -1.73 8.29 16.80; C205 -2.80 8.47 17.78; H206 -2.34 8.67 18.74; H207 -3.44 9.30 17.49; H208 -3.37 7.54 17.83"}, {"state": "CH₃OH", "formula": "CH₄O", "bonded_neighbours_Å": {"H1": "O2 0.96"}, "bader_charges_e": {"H1": 0.56, "O2": -1.11}}, {"state": "HF", "formula": "HF", "bonded_neighbours_Å": {"H1": "F2 0.92"}, "bader_charges_e": {"H1": 0.72, "F2": -0.72}}, {"state": "the surface without its Ga atom and 3 F", "formula": "Ga₄₈F₁₄₄", "other_starts_relaxed_by_dft_lie_higher_by_eV": [0.28, 0.46], "bonded_neighbours_Å": {"F172": "Ga44 1.84, Ga48 1.94", "F184": "Ga48 1.74", "F177": "Ga15 1.74", "Ga44": "F173 1.83, F96 1.84, F172 1.84, F171 1.85, F175 1.85", "Ga29": "F78 1.83, F135 1.84, F116 1.84, F77 1.85, F97 1.85"}, "gap_eV": {"r²SCAN+rVV10": 4.49, "HSE06-D3(BJ)": 6.03}, "dipole_e_Å": 0.01, "positions_Å": "Ga29 -2.14 11.32 14.68; Ga44 1.17 7.77 14.68; F172 1.01 9.45 15.44; F177 -2.69 8.33 16.70; F184 1.10 11.87 16.70"}, {"state": "Ga(OCH₃)₃", "formula": "GaC₃H₉O₃", "other_starts_relaxed_by_dft_lie_higher_by_eV": [0.08], "bonded_neighbours_Å": {"Ga1": "O2 1.76, O12 1.76, O7 1.76"}, "bader_charges_e": {"Ga1": 1.86, "O2": -1.18, "O7": -1.18, "O12": -1.18}, "homo_lumo_gap_eV": {"r²SCAN+rVV10": 5.12, "HSE06-D3(BJ)": 6.21}, "positions_Å": "Ga1 8.48 8.50 9.61; O2 8.95 7.18 8.54; C3 9.52 7.47 7.26; H4 8.90 7.03 6.48; H5 9.62 8.54 7.07; H6 10.51 7.01 7.21; O7 8.72 10.17 9.11; C8 8.36 11.24 9.98; H9 7.83 10.90 10.88; H10 9.26 11.78 10.29; H11 7.71 11.93 9.44; O12 7.77 8.15 11.18; C13 7.57 6.80 11.59; H14 6.50 6.62 11.73; H15 7.95 6.07 10.86; H16 8.08 6.63 12.54"}, {"state": "GaF₃", "formula": "GaF₃", "bonded_neighbours_Å": {"Ga1": "F4 1.72, F2 1.72, F3 1.72"}, "bader_charges_e": {"Ga1": 2.07, "F4": -0.69}}, {"state": "(Ga(OCH₃)₃)₂", "formula": "Ga₂C₆H₁₈O₆", "other_starts_relaxed_by_dft_lie_higher_by_eV": [0.11], "bonded_neighbours_Å": {"Ga1": "O12 1.77, O2 1.78, O7 1.91, O18 1.93", "Ga17": "O28 1.77, O23 1.78, O18 1.91, O7 1.93"}, "bader_charges_e": {"Ga1": 1.94, "Ga17": 1.94, "O28": -1.2}}, {"state": "Si(CH₃)₃(OCH₃)", "formula": "SiC₄H₁₂O", "bonded_neighbours_Å": {"Si1": "O14 1.65, C6 1.86, C10 1.87, C2 1.87"}, "bader_charges_e": {"Si1": 3.05, "C10": -0.73, "O14": -1.42}}, {"state": "SiF(CH₃)₃", "formula": "SiC₃H₉F", "bonded_neighbours_Å": {"Si1": "F2 1.61, C11 1.86, C3 1.86, C7 1.86"}, "bader_charges_e": {"Si1": 3.06, "F2": -0.88, "C11": -0.75}}]}, "run_times": ["r²SCAN+rVV10 relaxation in our DFT code, with the learned potential PET-MAD choosing the steps, 15 runs (192 to 208 atoms): 109 to 409 s each on 16 vCPUs (AMD EPYC, Intel Xeon).", "r²SCAN+rVV10 single point in our DFT code, with a search for lower electronic states, 15 runs (192 to 208 atoms): 132 to 470 s each on 16 vCPUs (AMD EPYC, Intel Xeon, Intel Xeon 6975P-C).", "search for low forms with the learned potential PET-MAD and D3(BJ), 10 runs (192 to 208 atoms): 2,551 to 5,987 s each on 16 vCPUs (AMD EPYC, Intel Xeon).", "rev-vdW-DF2 single point in our DFT code, with a search for lower electronic states, 5 runs (192 to 208 atoms): 103 to 258 s each on 16 vCPUs (AMD EPYC, Intel Xeon).", "RPBE single point in our DFT code, with a search for lower electronic states, 5 runs (192 to 208 atoms): 83 to 369 s each on 16 vCPUs (AMD EPYC, Intel Xeon).", "HSE06-D3(BJ) single point in our DFT code, with a search for lower electronic states, 3 runs (192 to 196 atoms): 747 to 936 s each on 16 vCPUs (Intel Xeon).", "a run of our DFT code that needed more memory, 3 runs (192 to 196 atoms): 757 to 2,303 s each on 16 vCPUs (AMD EPYC, Intel Xeon).", "ωB97M-V single point in our DFT code, with a search for lower electronic states, 3 runs (192 to 196 atoms): 1,040 to 5,273 s each on 32 vCPUs (AMD EPYC, Intel Xeon).", "HSE06-D3(BJ) single point in our DFT code, with a search for lower electronic states, 2 runs (204 to 208 atoms): 26 to 32 s each on one H100.", "ωB97M-V single point in our DFT code, with a search for lower electronic states, 2 runs (204 to 208 atoms): 78 to 82 s each on one H100.", "search for a molecule's low forms with the learned potential OrbMol-v2, 7 runs (2 to 31 atoms): 9 to 297 s each on 8 vCPUs (AMD EPYC, Intel Xeon).", "r²SCAN+rVV10 relaxation of a molecule in our DFT code, with the learned potential OrbMol-v2 choosing the steps, 9 runs (2 to 32 atoms): 12 to 183 s each on 16 vCPUs (AMD EPYC, Intel Xeon).", "r²SCAN+rVV10 single point of a molecule in our DFT code, with a search for lower electronic states, 6 runs (2 to 18 atoms): 29 to 57 s each on 8 vCPUs (AMD EPYC).", "rev-vdW-DF2 single point of a molecule in our DFT code, with a search for lower electronic states, 5 runs (2 to 18 atoms): 18 to 36 s each on 8 vCPUs (AMD EPYC).", "RPBE single point of a molecule in our DFT code, with a search for lower electronic states, 5 runs (2 to 18 atoms): 9 to 18 s each on 8 vCPUs (AMD EPYC).", "HSE06-D3(BJ) single point of a molecule in our DFT code, with a search for lower electronic states, 4 runs (2 to 14 atoms): 19 to 38 s each on 8 vCPUs (AMD EPYC).", "ωB97M-V single point of a molecule in our DFT code, with a search for lower electronic states, 3 runs (2 to 6 atoms): 61 to 80 s each on 8 vCPUs (AMD EPYC).", "r²SCAN+rVV10 single point of a molecule in our DFT code, with a search for lower electronic states, 3 runs (16 to 32 atoms): 43 to 111 s each on 16 vCPUs (AMD EPYC, Intel Xeon).", "rev-vdW-DF2 single point of a molecule in our DFT code, with a search for lower electronic states, 2 runs (16 to 32 atoms): 30 to 42 s each on 16 vCPUs (AMD EPYC, Intel Xeon).", "RPBE single point of a molecule in our DFT code, with a search for lower electronic states, 2 runs (16 to 32 atoms): 14 to 22 s each on 16 vCPUs (AMD EPYC).", "HSE06-D3(BJ) single point of a molecule in our DFT code, with a search for lower electronic states, 3 runs (16 to 32 atoms): 10 to 14 s each on one H200.", "ωB97M-V single point of a molecule in our DFT code, with a search for lower electronic states, 4 runs (14 to 32 atoms): 18 to 22 s each on one H200.", "a run of our DFT code that needed more memory (14 atoms): 55 s on 8 vCPUs (AMD EPYC).", "r²SCAN+rVV10 single point of the bulk crystal in our DFT code, with a search for lower electronic states (8 atoms): 5 s on 16 vCPUs (AMD EPYC).", "rev-vdW-DF2 single point of the bulk crystal in our DFT code, with a search for lower electronic states (8 atoms): 5 s on 16 vCPUs (AMD EPYC).", "RPBE single point of the bulk crystal in our DFT code, with a search for lower electronic states (8 atoms): 4 s on 16 vCPUs (AMD EPYC).", "HSE06-D3(BJ) single point of the bulk crystal in our DFT code, with a search for lower electronic states (8 atoms): 56 s on 16 vCPUs (AMD EPYC).", "ωB97M-V single point of the bulk crystal in our DFT code, with a search for lower electronic states (8 atoms): 18 s on one H200."]}